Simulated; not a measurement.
{"formula": "Y2AgSn3", "space_group": "Fmmm", "property": "relaxed structure and formation energy", "method": {"name": "r²SCAN", "program": "dft", "known_error": "On alloys and other crystals with few anions or none in our tests, it missed measured formation enthalpies by 0.05 eV per atom and volumes by 1.5% on average. Its competing phases and elements may have used any of our builds. Put on one zero, their energies agreed within 0.13 meV per atom in nine of ten, but about one magnetic run in fifty ended in another state."}, "notes": ["The values with spin–orbit coupling rest on a further run, with no atom moved. All the others leave it out.", "The hull is built from a list of measured and predicted phases of these elements, in the same method. Most of those were relaxed by a learned potential and then loosely by DFT, which in a few left the potential's cell as it was.", "In our tests the cohesive energies of 22 transition metals missed by 0.4 eV per atom on average, and a compound carries its elements' errors in proportion.", "The states at the Fermi level are averaged over about 0.1 eV.", "A label such as Y1 counts that element's sites, in the structure's order.", "The formation energy is relative to hcp Y (ferromagnetic in r²SCAN, unlike the real metal; the moments lower that metal by about 40 meV per Y atom), fcc Ag and grey Sn.", "Our list of phases has no other structure of this formula, so none was compared.", "r²SCAN puts grey tin, the reference for Sn, about 0.1 eV per atom too far below white tin, the metal (against the real difference in Mehl et al., arXiv:2010.07168). So a metal's formation energy can be about 0.1 eV too high for each Sn atom, as our fit to measured intermetallics also finds, with a wide scatter. That changes its energy above the hull only where elemental Sn is a competing phase."], "caution": "Some of these results are doubtful; see the notes after them.", "values": {"formation_energy_eV_per_atom": -0.468, "energy_above_hull_meV_per_atom": 185, "cohesive_energy_eV_per_atom": 3.95, "band_gap_eV": 0.0, "states_at_fermi_level_per_eV_per_atom": 0.37, "unenhanced_sommerfeld_coefficient_mJ_per_K2_per_mol_of_atoms": 0.88, "density_g_per_cm3": 7.15, "volume_Å3_per_atom": 24.86, "magnetic_order": "none", "formation_energy_with_spin_orbit_eV_per_atom": -0.469, "band_gap_with_spin_orbit_eV": 0.0, "states_at_fermi_level_with_spin_orbit_per_eV_per_atom": 0.38, "dimensions_of_bonding": 3, "is_polar": false, "nearest_neighbours_Å": {"Ag–Sn": 2.74, "Y–Sn": 3.24}, "neighbours": {"Y1": "8 Sn (4 at 3.24 and 4 at 3.39 Å), 4 Ag at 3.39 Å and 2 Y at 3.54 Å", "Y2": "10 Sn (2 at 3.26, 4 at 3.34 and 4 at 3.48 Å), 2 Ag at 3.32 Å and 2 Y at 3.43 and 3.65 Å", "Ag": "5 Sn (1 at 2.74, 2 at 2.76 and 2 at 3.54 Å) and 6 Y (2 at 3.32 and 4 at 3.39 Å)", "Sn1": "3 Ag (1 at 2.74 and 2 at 3.54 Å), 2 Sn at 2.99 Å and 6 Y (2 at 3.26 and 4 at 3.39 Å)", "Sn2": "1 Ag at 2.76 Å, 4 Sn (1 at 2.85, 1 at 2.99 and 2 at 3.55 Å) and 6 Y (2 at 3.24, 2 at 3.34 and 2 at 3.48 Å)"}, "lowest_mixture_of_other_formulas": [{"formula": "YSn2", "space_group": "Cmcm", "share_of_atoms": 0.5, "formation_energy_eV_per_atom": -0.639, "structure_is_from": "the Materials Project"}, {"formula": "YAgSn", "space_group": "P6_3mc", "share_of_atoms": 0.5, "formation_energy_eV_per_atom": -0.666, "structure_is_from": "the Materials Project"}], "energy_above_that_mixture_meV_per_atom": 185}, "structure": {"cell": {"a": 10.166, "b": 7.085, "c": 16.566}, "sites": [["Y", "8f", 0.25, 0.25, 0.25], ["Y", "8h", 0, 0.2424, 0], ["Ag", "8i", 0, 0, 0.3326], ["Sn", "8i", 0, 0, 0.1674], ["Sn", "16n", 0.2632, 0, 0.0862]], "relaxed_in": "r²SCAN", "before_relaxation": {"source": "a guess, made by putting other elements into a known structure and scaling its cell", "space_group": "Fmmm", "cell": {"a": 8.768, "b": 9.14, "c": 15.113}, "sites": [["Y", "8f", 0.25, 0.25, 0.25], ["Y", "8h", 0, 0.2426, 0], ["Ag", "8i", 0, 0, 0.3346], ["Sn", "8i", 0, 0, 0.1632], ["Sn", "16n", 0.2442, 0, 0.0815]]}}, "notes_on_the_results": {"notes": ["DFT reaches this structure both by itself and after a learned potential has taken the relaxation's first steps. No distortion of lower symmetry was looked for, except any that an order of spins or orbitals brings, so the crystal may be unstable against one.", "The crystal's relaxation moved far from the starting structure.", "No lower state came from starting with parallel or opposed spins."]}, "run_times": {"relaxation_and_ground_state": ["The learned potential PET-MAD, first guess at the structure, which DFT may not use (12 atoms): 13 s on 4 vCPUs (AMD EPYC).", "r²SCAN single point, 5 runs (12 atoms): from 12 s (135 k-points, light settings) to 22 s (32 k-points, spin-polarised) on 4 vCPUs (AMD EPYC), summing to 79 s.", "r²SCAN single point, 9 runs: from 5 s (12 atoms, 135 k-points, spin-polarised, light settings) to 25 s (24 atoms, 72 k-points, spin-polarised, light settings) on 16 vCPUs, summing to 1.9 min.", "r²SCAN relaxation, 3 runs (12 atoms): from 15 s (144 k-points, 6 steps) to 16 s (300 k-points, 5 steps) on 16 vCPUs (AMD EPYC), summing to 46 s.", "r²SCAN relaxation, 2 runs (12 atoms): 18 s (48 k-points, 4 steps) and 20 s (45 k-points, 6 steps) on 4 vCPUs (AMD EPYC).", "r²SCAN single point with band energies (12 atoms, 189 k-points, bands at 137 k-points): 15 s on 16 vCPUs (AMD EPYC).", "r²SCAN single point with density of states (12 atoms, 63 k-points, 504-point k-mesh for the density of states): 10 s on 16 vCPUs (AMD EPYC).", "r²SCAN+SOC single point with density of states (12 atoms, 63 k-points, 504-point k-mesh for the density of states): 31 s on 16 vCPUs (AMD EPYC).", "Together these used 67 vCPU-minutes."]}}